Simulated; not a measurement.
{"material": "amorphous Si₃₂As₂₄Se₄₄", "nominal_atomic_percent": {"As": 24.0, "Se": 44.0, "Si": 32.0}, "how_its_cells_were_made": "A learned potential (a NEP) cooled 6 melts of about 100 atoms (starting temperature 1200 K) at 0.7 K/ps, under 0.3 GPa, and another, PET-MAD, annealed them. VASP, in r²SCAN+rVV10 without spin, then relaxed each glass's atoms and volume at 0 K. The melts were cooled under a load, which was chosen to bring six trial glasses near their measured densities. So fast a quench leaves more disorder than a real glass has, and the composition may really crystallise or unmix.", "cells": 6, "density": {"method": "The volume that VASP's r²SCAN+rVV10 gave after the learned potential's quench.", "known_error": "It was about 4% under the measured density in 32 chalcogenide glasses and films.", "g_per_cm3": 3.51}, "thermal_conductivity": {"method": "Calculated by the harmonic theory of Allen and Feldman, in r²SCAN+rVV10 without spin, by our plane-wave PAW DFT code. That relaxed each cell's atoms again at its volume, to 0.003 eV/Å, and found its force constants by perturbation theory, at 300 eV and Γ. They were interpolated to 4×4×4 wavevectors, with the long-ranged forces of the Born charges. Those forces are left out in cell 6, where the filled and empty levels at that k-point, which may be a defect's, lie within 0.5 eV, and the levels there are smeared by 0.05 eV. A mode's diffusivity sums its couplings to the others by the heat flux, and we gave that sum's delta function a Gaussian's standard deviation of 0.53 to 0.57 meV, which is four spacings of the lower half of the modes. The modes have Bose–Einstein statistics, and the structure is frozen at every temperature. Anharmonicity, the long free paths of sound waves, any electrons' heat and a film's interfaces are left out.", "known_error": "It usually reads low, and it failed its check on changes. For about 35 chalcogenide glasses and films at room temperature, it gave a median of about 0.75 of the measured value, and 0.6 to 1.15 for eight in ten. Most bulk selenides read about 0.7, as did Ge₂Sb₂Te₅, the best-measured film, while one laboratory's films and two Te-rich glasses mostly read high. It followed the changes among bulk Ge–Ga–Se glasses, but among like tellurides it did worse than assuming none. Other temperatures are unchecked, and many such glasses soften or crystallise below 600 K.", "numerical_tests": "In tests on about ten chalcogenide cells, another k-point moved the value at 300 K by up to 4%, and the recommended 500 eV by about 1% at most. Leaving out the Born charges' forces lowered it by 2 to 6%. VASP's force constants, with our own sum, gave 7% more in one cell. Twice the atoms moved GeSe₂'s by −1 ± 3%.", "at_300_k_w_per_m_k": 0.164, "its_standard_error_over_the_cells": 0.007, "by_cell_at_300_k_w_per_m_k": {"1": 0.157, "2": 0.167, "3": 0.165, "4": 0.168, "5": 0.138, "6": 0.188}, "thermal_diffusivity_at_300_k_mm2_per_s": 0.129, "by_temperature_w_per_m_k": {"100 K": 0.135, "150 K": 0.148, "200 K": 0.156, "250 K": 0.161, "300 K": 0.164, "400 K": 0.167, "500 K": 0.169, "600 K": 0.17}}, "minimum_thermal_conductivity": {"method": "Cahill and Pohl's formula, for comparison, with the speeds of sound from Voigt's averages of VASP's r²SCAN+rVV10 elastic constants. For those a learned potential proposed how the ions follow a strain.", "known_error": "It reads high. For about 35 chalcogenides, the value at 300 K was a median 1.3 times the measured one, and 1.1 to 2.1 for eight in ten. Such cells' Young's moduli average about 14% under the measured ones, so the speeds are probably a little low.", "longitudinal_and_transverse_speeds_km_per_s": [2.7, 1.51], "at_300_k_w_per_m_k": 0.33, "at_high_temperature_w_per_m_k": 0.34}, "thermodynamics": {"method": "Our harmonic sums over the same r²SCAN+rVV10 modes of our DFT code, at constant volume.", "known_error": "They weren't checked against measurements. They leave out anharmonicity, expansion, the glass transition and the configurational entropy.", "heat_capacity_j_per_g_k": {"100 K": 0.224, "150 K": 0.284, "200 K": 0.322, "250 K": 0.345, "300 K": 0.361, "400 K": 0.378, "500 K": 0.387, "600 K": 0.392}, "vibrational_entropy_at_300_k_j_per_k_and_mole_of_atoms": 33.5, "zero_point_energy_mev_per_atom": 39.4}, "vibrations": {"method": "Our sums over the same harmonic r²SCAN+rVV10 modes and Allen–Feldman diffusivities of our DFT code, with the cells pooled. A participation ratio is 1 where all atoms share a mode's energy equally.", "known_error": "They weren't checked against measurements. In four cells of various glasses, VASP's wavenumbers agreed within about 5 cm⁻¹ (root mean square). So small a cell describes the lowest band poorly, and overstates a localised mode's participation ratio.", "columns": ["per cent of the modes", "their mean diffusivity in mm²/s", "per cent of the conductivity at 300 K", "their mean participation ratio at Γ", "per cent of the infrared intensity at Γ, by the Born charges of cells 1, 2, 3, 4 and 5"], "by_wavenumber_per_cm": {"0 to 50": [10.2, 0.378, 33.5, 0.35, 0.4], "50 to 100": [18.6, 0.2, 32.1, 0.37, 1.2], "100 to 150": [18.1, 0.123, 18.8, 0.39, 1.8], "150 to 200": [8.6, 0.052, 3.6, 0.21, 1.6], "200 to 250": [11.0, 0.02, 1.7, 0.11, 3.4], "250 to 300": [3.9, 0.01, 0.3, 0.06, 4.6], "300 to 350": [3.1, 0.01, 0.2, 0.05, 6.9], "350 to 400": [9.5, 0.073, 4.6, 0.13, 50.6], "400 to 450": [9.7, 0.067, 4.0, 0.14, 20.1], "450 to 500": [6.2, 0.032, 1.2, 0.09, 8.8], "500 to 550": [1.1, 0.005, 0.0, 0.04, 0.6]}}, "dielectric_response": {"method": "Perturbation theory in r²SCAN+rVV10 by our DFT code, on one shifted k-point, with the ions' part from the harmonic modes at Γ. One soft mode can dominate that part in a cell, so these are medians over cells 1, 2, 3, 4 and 5.", "known_error": "These weren't checked against measurements, and defect levels in a quenched cell's gap can inflate them. In 99 chalcogenide cells the electronic constant was a median 6% above that of a method in VASP, and the static one 9%.", "electronic_dielectric_constant": 6.26, "static_dielectric_constant": 7.99, "mean_born_charges_e": {"As": -0.11, "Se": -1.27, "Si": 1.84}}, "run_times": ["r²SCAN+rVV10 relaxation, perturbation theory with a field and Allen–Feldman sums in our DFT code, 5 runs (100 atoms): 728 to 879 s each on 16 vCPUs (AMD EPYC).", "r²SCAN+rVV10 relaxation, perturbation theory and Allen–Feldman sums in our DFT code (100 atoms): 602 s on 16 vCPUs (AMD EPYC)."]}